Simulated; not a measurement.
{"formula": "HfZrO4", "space_group": "P-4m2", "property": "elastic stiffness", "method": {"name": "r²SCAN, from the stresses under strains of about 1% with the atoms relaxed, at 0 K", "program": "dft", "known_error": "In our tests of r²SCAN on semiconductors and insulators without moments, the bulk modulus was typically 6% from the measured one (167 crystals), and the shear modulus 4%, mostly too high (57)."}, "notes": ["The constants are the independent ones, in Voigt's notation, with x along a and y in the plane of a and b.", "The first three moduli are a polycrystal's, as Hill's means of Reuss's and Voigt's bounds, and they give the sound speeds and the Debye temperature. The hydrostatic bulk modulus is a single crystal's, in the limit of zero pressure. The minimum conductivity is Cahill's estimate of what vibrations alone would carry in the same solid fully disordered, at high temperature, and isn't the crystal's.", "An elastically stable crystal can still have unstable vibrations.", "The values leave out spin–orbit coupling.", "The remaining notes are on the crystal's structure and ground state.", "The gap in r²SCAN is typically 20 to 30% too narrow, by our tests."], "caution": "Some of these results are doubtful; see the notes after them.", "values": {"bulk_modulus_GPa": 195, "shear_modulus_GPa": 63.4, "young_modulus_GPa": 171, "poisson_ratio": 0.35, "elastically_stable": true, "elastic_constants_GPa": {"C11": 385, "C12": 237, "C13": 67.0, "C33": 307, "C44": 18.3, "C66": 178}, "density_g_per_cm3": 8.25, "hydrostatic_bulk_modulus_GPa": 188, "bulk_modulus_bounds_GPa": [188, 202], "shear_modulus_bounds_GPa": [36.9, 89.8], "universal_anisotropy_index": 7.2, "bulk_over_shear_modulus": 3.08, "young_moduli_along_x_y_z_GPa": [236, 236, 292], "linear_compressibilities_along_x_y_z_per_TPa": [1.32, 1.32, 2.69], "longitudinal_sound_speed_km_per_s": 5.82, "transverse_sound_speed_km_per_s": 2.77, "mean_sound_speed_km_per_s": 3.12, "debye_temperature_K": 415, "minimum_lattice_thermal_conductivity_W_per_m_K": 1.3}, "structure": {"cell": {"a": 3.589, "c": 5.215}, "sites": [["Hf", "1a", 0, 0, 0], ["Zr", "1c", 0.5, 0.5, 0.5], ["O", "2g", 0, 0.5, 0.1951], ["O", "2g", 0, 0.5, 0.6979]], "relaxed_in": "r²SCAN", "starting_structure": "an ordered model of a disordered alloy, made by putting other elements into a structure from the Materials Project or the Crystallography Open Database and relaxing it with the learned potential PET-OMat"}, "ground_state": {"method": "r²SCAN", "program": "dft", "energy_above_hull_meV_per_atom": 38, "magnetic_order": "none"}, "notes_on_the_results": {"notes": ["The crystal is so anisotropic that its polycrystal's shear modulus, and what follows from that, is only a rough guide."]}, "run_times": {"this_property": ["r²SCAN relaxation in a fixed cell for the elastic constants, 5 runs (6 atoms, 256 k-points): from 9 s (1 step) to 42 s (6 steps) on 4 vCPUs (AMD EPYC), summing to 2.0 min."]}}